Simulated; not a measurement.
{"formula": "Nb5MoSn2", "space_group": "P-4m2", "property": "surface energy and work function", "of": {"face": "(1 0 0)", "termination": "half a plane of NbMoSn, with Nb at 1.30 Å beneath it as cut"}, "method": {"name": "r²SCAN on a slab", "program": "dft", "known_error": "In our r²SCAN tests, work functions were 0.2 eV too low on average and up to 0.7 (37 faces of 16 crystals), and five elements' mean surface energies within 21% of measurement; compounds' are untested."}, "notes": ["The surface stress is rough: in our test on one face of a metal, it went from 0.8 to 1.9 N/m with the mesh and the thickness.", "The cut leaves half of one plane on each side, and a face that ends in a whole plane can have very different values.", "The cut breaks 21.6 Nb–Sn (2.94 to 2.95 Å), 18.0 Nb–Nb (2.61 to 3.22 Å), 14.4 Nb–Mo (3.21 Å) and 7.2 Mo–Sn (2.94 Å) bonds per nm², for the two new faces together.", "The slab is bare and stoichiometric. A learned potential (PET-OMat) chose its cut and starting positions, from which r²SCAN relaxed it. A reconstruction may have been missed, and no other thickness was tried.", "The values leave out spin–orbit coupling."], "values": {"surface_energy_J_per_m2": 2.28, "work_function_eV": 4.15, "tensile_surface_stress_averaged_over_directions_N_per_m": 1.8, "outer_atoms_move_out_from_slab_middle_A": {"Nb": -0.31, "Mo": -0.35, "Sn": 0.04}}, "structure": {"cell": {"a": 5.256, "c": 5.281}, "sites": [["Nb", "1a", 0, 0, 0], ["Nb", "4k", 0.2481, 0.5, 0.2517], ["Mo", "1d", 0, 0, 0.5], ["Sn", "2g", 0, 0.5, 0.7499]], "relaxed_in": "r²SCAN", "starting_structure": "a guess, made by putting other elements into another crystal's structure, and relaxing or resizing it with learned potentials", "slab": {"atoms": 48, "thickness_A": 15.8, "surface_cell": {"a": 5.28, "b": 10.51, "gamma": 90.0}}}, "ground_state": {"method": "r²SCAN", "program": "dft", "energy_above_hull_meV_per_atom": 0, "magnetic_order": "none"}, "notes_on_the_results": {"notes": ["Another cut of this face gives 2.21 J/m², as the mean of its two sides.", "Another cut of this face gives 2.16 J/m², as the mean of its two sides."]}, "run_times": {"this_property": ["The learned potential PET-OMat, first guess at the structure, which DFT may not use (8 atoms): 10 s on 4 vCPUs (AMD EPYC).", "The learned potential PET-OMat, screening and relaxations of candidate slabs, 3 runs (at most 112 atoms): from 49 s (1 face) to 2.1 min (12 faces) on 16 vCPUs, summing to 4.0 min.", "r²SCAN relaxation in a fixed cell, 8 runs (cell with vacuum): from 28 s (24 atoms, 49 k-points, 6 steps) to 2.2 min (48 atoms, 28 k-points, 8 steps) on 16 vCPUs, summing to 7.6 min.", "r²SCAN single point, 11 runs: from 19 s (16 atoms, 832 k-points) to 3.5 min (48 atoms, 66 k-points, cell with vacuum) on 16 vCPUs, summing to 13 min.", "r²SCAN single point, 3 runs (8 atoms): from 41 s (1,573 k-points) to 1.9 min (1,584 k-points) on 4 vCPUs (Intel Xeon), summing to 3.9 min.", "Together these used 6.7 vCPU-hours.", "These runs were for 8 cuts of its faces together."]}}